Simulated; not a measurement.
{"formula": "CuSc2B4O10", "space_group": "P2_1/c", "property": "a calculation that gave no result", "of": {"calculation": "magnetocrystalline anisotropy", "settings": {"functional": "r2SCAN", "self-consistent": false}}, "method": {"name": "magnetocrystalline anisotropy, for the crystal as relaxed in r²SCAN+U (U = 3 eV on Cu)", "program": "dft"}, "notes": ["The remaining notes are on the crystal's structure and ground state.", "In our tests on ten oxides and oxychlorides of divalent Cu, the gap in r²SCAN with a U missed measured ones by 0.4 eV on average, and was from 1.0 too narrow to 0.4 too wide.", "r²SCAN+U can choose the wrong magnetic order, or give one to a crystal that really has none."], "caution": "The crystal's structure or ground state is in some doubt; see the notes after the results.", "structure": {"cell": {"a": 4.451, "b": 7.018, "c": 9.128, "beta": 90.72}, "sites": [["Cu", "2a", 0, 0, 0], ["Sc", "4e", 0.0052, 0.0935, 0.6604], ["B", "4e", 0.4644, 0.2266, 0.4245], ["B", "4e", 0.4694, 0.5959, 0.3308], ["O", "4e", 0.2087, 0.0897, 0.1719], ["O", "4e", 0.2222, 0.1048, 0.4644], ["O", "4e", 0.3205, 0.0939, 0.8604], ["O", "4e", 0.3337, 0.6546, 0.1899], ["O", "4e", 0.3524, 0.7269, 0.4436]], "relaxed_in": "r²SCAN+U (U = 3 eV on Cu)", "starting_structure": "a calculated one from the Open Quantum Materials Database"}, "ground_state": {"method": "r²SCAN+U", "program": "dft", "energy_above_hull_meV_per_atom": 10, "magnetic_order": "antiferromagnetic", "kind_of_order_is_decided_in_this_method": false}, "notes_on_the_results": {"notes": ["The anisotropy is not settled, since second variation couldn't be solved, and self-consistent runs alone aren't made for an order of so low a symmetry. The finest k-mesh has 32 points, with a smearing of 0.05 eV.", "The remaining notes are on the crystal's structure and ground state.", "The magnetic order is undecided, since the lowest states are too close to rank with confidence.", "The gap depends on the order: in r²SCAN+U and on the same k-points, another state, with a net moment of 1.0 μB per formula unit, has a gap that is 0.07 eV narrower."]}, "run_times": {"this_calculation": ["r²SCAN single point with force-theorem magnetic anisotropy, stopped by an error (34 atoms, 32 k-points, spin-polarised): 62 s on 16 vCPUs (AMD EPYC).", "r²SCAN single point (34 atoms, 32 k-points, spin-polarised): 23 s on 16 vCPUs (AMD EPYC).", "pymatgen, Ewald sums of magnetic dipoles: 1 s on 4 vCPUs (Intel Xeon).", "Together these used 23 vCPU-minutes."]}}